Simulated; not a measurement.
{"material": "Fm-3m ErSb(100) on Fm-3m AcH₂(111)", "family": "joints between two conductors", "design": {"substrate": "AcH2", "film": "ErSb", "fit": 1}, "method": "One abrupt interface between two stoichiometric slabs in vacuum, at 0 K, with the film strained to the substrate. Indices are on the axes of each space group's standard setting. Each crystal was relaxed beforehand in r²SCAN+rVV10 in VASP. The learned potential PET-MAD ranked its faces and endings, and with D3 chose the arrangement, and but for magnetic metals and some other magnets set the film's thinning and inner displacements and each slab's far face, which DFT holds as they are. r²SCAN+rVV10 in our DFT code (PAW, 480 eV, dipole correction) relaxed up to 6 Å on each side of the interface, and the same atoms of each slab alone, for up to three pairs of endings. The values are those of the pair with the highest work of separation less the cost of its two cuts, which is the potential's less what the bare slabs gain in DFT.", "check_against_measurements": {"summary": "The works were compared with published values for 30 pairs. The 6 pairs of solid elements, whose values rest on estimated surface energies, were 0.27 J/m² off (root mean square), but the 24 of a metal on a carbide, nitride or boride, mostly measured as liquid drops and then raised by 28% (the median by which the solid metals' calculated surface energies exceed their liquids' measured surface tensions), were 1.3 J/m² too high on average, and their differences hardly beat predicting none (1.15 against 1.26 J/m²). The work functions of 41 faces, nearly all of elements, were 0.31 eV off, and 0.11 eV too low on average. Works between other compounds, and the distance, are unchecked. About a fifth of the library was added after this comparison: most of its magnets, ordered alloys and semimetals, every crystal of over 24 atoms, and those with Pr, Nd or a noble gas.", "properties": {"work of separation": {"bar": "missed, with an error in a change of 1.18 J/m², against a bar of 0.45 and 1.44 for predicting no change", "least_change_taken_as_resolved": "1.45 J/m²"}, "contact potential": {"bar": "missed, with an error in a change of 0.41 eV, against a bar of 0.30 and 0.82 for predicting no change", "least_change_taken_as_resolved": "0.45 eV"}}}, "known_limit": "Where our DFT code holds a lanthanide's 4f shell in the core, it uses pslibrary's PAW files with an added f projector. That projector was set by agreement with VASP, so a repeat in VASP isn't wholly independent.", "warnings": ["The 4f electrons of Er are held in the core, as for a trivalent atom, by pslibrary's PAW files with an added f projector that was set by agreement with VASP.", "Nothing tests how far the two crystals would react in time, or whether this interface could be grown. Other faces, endings or oxygen contents can give very different values."], "caution": "Some of these results are doubtful; see the notes after them.", "substrate": {"formula": "AcH2", "space_group": "Fm-3m", "lattice_lengths_A": [5.901, 5.901, 5.901], "face": "(111)", "cells_in_the_ending": 1, "outer_planes_before_relaxing": "H, Ac at 0.9 Å, H at 1.7 Å", "on_the_relaxed_bare_face": "each element's outermost atom lies at a depth of 0.0 Å for H and 0.9 Å for Ac", "bare_work_function_eV": 2.32}, "film": {"formula": "ErSb", "space_group": "Fm-3m", "lattice_lengths_A": [6.12, 6.12, 6.12], "face": "(100)", "cells_in_the_ending": 1, "outer_planes_before_relaxing": "ErSb, ErSb at 3.1 Å", "on_the_relaxed_bare_face": "each element's outermost atom lies at a depth of 0.0 Å for Sb and 0.3 Å for Er", "note": "The lattice lengths are the unstrained crystal's, and the bare levels the strained film's.", "bare_work_function_eV": 4.13}, "fit": "5 cells of ErSb(100) on 6 of AcH₂(111), with [011] along [10-1], in 90.5 Å² and 112 atoms; the film is strained by +0.2% and −3.6% in the plane and +0.5% along its normal", "values": {"work_of_separation_J_per_m2": 1.17, "shortest_distance_across_A": 2.26, "contact_potential_eV": 1.81}, "standard_errors": {}, "definitions": {"work_of_separation_J_per_m2": "The energy to part the interface into two relaxed slabs, with the film still strained.", "shortest_distance_across_A": "The shortest distance between an atom of the substrate and one of the film.", "contact_potential_eV": "The film's work function less the substrate's, on the bare faces that join."}, "search": ["the learned potential PET-MAD, with D3's dispersion, relaxed 32 placings, and has a work of separation of 1.24 J/m² for this one", "AcH₂ ends, before relaxing and in one cell of its face, in H, Ac at 0.9 Å, H at 1.7 Å", "ErSb ends, before relaxing and in one cell of its face, in ErSb, ErSb at 3.1 Å", "the potential has no spin, and was given Y in place of Er"], "other_endings": [], "bonding": "shortest distance across 2.26 Å (Er–H, the film's atom first); contacts within 1.17 times their covalent radii and 0.7 Å of both atoms' shortest: Er–H 2.2 per nm² at 2.26–2.30 Å, Sb–Ac 12.2 per nm² at 3.29–4.07 Å, Er–Ac 4.4 per nm² at 3.58–4.07 Å", "structure": {"cell_A": [[4.173, 0.0, 0.0], [0.0, 21.683, 0.0], [0.0, 0.0, 38.4]], "symbols": "H Ac H H Ac H H Ac H H Ac H H Ac H H Ac H H Ac H H Ac H H Ac H H Ac H H Ac H H Ac H H Ac H H Ac H H Ac H H Ac H H Ac H H Ac H H Ac H H Ac H H Ac H H Ac H H Ac H H Ac H Er Sb Er Sb Er Sb Er Sb Er Sb Er Sb Er Sb Er Sb Er Sb Er Sb Er Sb Er Sb Er Sb Er Sb Er Sb Er Sb Er Sb Er Sb Er Sb Er Sb", "substrate_atoms": 72, "positions_from_the_learned_potential_A": [[4.17, 2.42, 7.41], [4.17, 0.0, 8.16], [2.07, 1.21, 8.97], [0.0, 0.01, 10.65], [2.09, 1.21, 11.53], [0.0, 2.41, 12.33], [2.09, 1.2, 14.03], [0.01, 2.42, 14.85], [4.17, 21.68, 15.75], [0.01, 2.39, 17.46], [0.01, 21.58, 18.33], [2.09, 1.17, 18.71], [2.08, 6.03, 7.41], [2.08, 3.62, 8.16], [4.16, 4.82, 8.97], [2.09, 3.62, 10.65], [0.0, 4.82, 11.53], [2.09, 6.02, 12.33], [-0.0, 4.82, 14.03], [2.09, 5.98, 14.89], [2.09, 3.59, 15.73], [2.1, 5.99, 17.46], [2.09, 3.59, 18.32], [0.01, 5.05, 19.28], [4.17, 9.64, 7.41], [4.17, 7.23, 8.16], [2.07, 8.43, 8.97], [0.0, 7.23, 10.65], [2.09, 8.43, 11.53], [0.0, 9.64, 12.33], [2.09, 8.43, 14.03], [0.0, 9.65, 14.84], [4.17, 7.21, 15.64], [0.01, 9.73, 17.39], [0.01, 7.34, 18.15], [2.09, 8.47, 16.98], [2.08, 13.26, 7.41], [2.08, 10.84, 8.16], [4.16, 12.05, 8.97], [2.09, 10.85, 10.65], [0.0, 12.05, 11.53], [2.09, 13.25, 12.33], [0.0, 12.05, 14.03], [2.09, 13.25, 14.78], [2.08, 10.88, 15.66], [2.09, 13.21, 17.36], [2.09, 10.83, 18.21], [0.0, 12.05, 18.64], [4.17, 16.87, 7.41], [4.17, 14.46, 8.16], [2.07, 15.66, 8.97], [0.0, 14.46, 10.65], [2.09, 15.66, 11.53], [0.0, 16.86, 12.33], [2.09, 15.66, 14.03], [0.0, 16.87, 14.79], [4.17, 14.45, 15.71], [0.01, 16.86, 17.34], [0.01, 14.46, 18.19], [2.09, 15.62, 18.22], [2.08, 20.48, 7.41], [2.08, 18.07, 8.16], [4.16, 19.28, 8.97], [2.09, 18.07, 10.65], [0.0, 19.27, 11.53], [2.09, 20.48, 12.33], [-0.0, 19.27, 14.03], [2.09, 20.44, 14.86], [2.08, 18.03, 15.66], [2.1, 20.43, 17.42], [2.1, 18.01, 18.18], [0.01, 18.98, 19.29], [2.1, 16.41, 30.7], [0.02, 18.58, 30.99], [0.02, 18.57, 27.78], [2.11, 16.41, 27.7], [2.1, 16.43, 24.6], [0.01, 18.59, 24.62], [0.02, 18.59, 21.59], [2.1, 16.34, 21.23], [2.1, 12.07, 30.7], [0.02, 14.24, 30.99], [0.02, 14.24, 27.78], [2.11, 12.07, 27.7], [2.1, 12.06, 24.64], [0.01, 14.25, 24.79], [0.02, 14.23, 21.92], [2.1, 12.09, 21.42], [2.1, 7.74, 30.7], [0.02, 9.9, 30.99], [0.02, 9.9, 27.78], [2.11, 7.73, 27.7], [2.1, 7.73, 24.6], [0.01, 9.89, 24.69], [0.01, 9.9, 21.74], [2.1, 7.77, 20.96], [2.1, 3.4, 30.7], [0.02, 5.57, 30.99], [0.02, 5.56, 27.78], [2.11, 3.4, 27.7], [2.1, 3.43, 24.67], [0.01, 5.6, 24.62], [0.01, 5.54, 21.57], [2.1, 3.39, 21.59], [2.1, 20.74, 30.7], [0.02, 1.23, 30.99], [0.02, 1.23, 27.78], [2.11, 20.74, 27.7], [2.1, 20.73, 24.58], [0.01, 1.22, 24.76], [0.02, 1.28, 21.84], [2.1, 20.81, 21.23]], "relaxed_positions_A": [[4.17, 2.42, 7.41], [4.17, 0.0, 8.16], [2.07, 1.21, 8.97], [0.0, 0.01, 10.65], [2.09, 1.21, 11.53], [0.0, 2.41, 12.33], [2.09, 1.2, 14.03], [0.0, 2.44, 14.88], [4.17, 21.71, 15.81], [0.0, 2.36, 17.47], [0.0, 21.55, 18.37], [2.09, 1.14, 18.34], [2.08, 6.03, 7.41], [2.08, 3.62, 8.16], [4.16, 4.82, 8.97], [2.09, 3.62, 10.65], [0.0, 4.82, 11.53], [2.09, 6.02, 12.33], [0.0, 4.82, 14.03], [2.09, 5.98, 14.9], [2.09, 3.59, 15.75], [2.09, 5.99, 17.52], [2.09, 3.57, 18.31], [0.01, 5.03, 19.37], [4.17, 9.64, 7.41], [4.17, 7.23, 8.16], [2.07, 8.43, 8.97], [0.0, 7.23, 10.65], [2.09, 8.43, 11.53], [0.0, 9.64, 12.33], [2.09, 8.43, 14.03], [0.0, 9.66, 14.83], [4.17, 7.24, 15.72], [0.0, 9.67, 17.4], [0.0, 7.28, 18.21], [2.09, 8.42, 17.29], [2.08, 13.26, 7.41], [2.08, 10.84, 8.16], [4.16, 12.05, 8.97], [2.09, 10.85, 10.65], [0.0, 12.05, 11.53], [2.09, 13.25, 12.33], [0.0, 12.05, 14.03], [2.09, 13.24, 14.85], [2.09, 10.86, 15.72], [2.09, 13.2, 17.45], [2.09, 10.77, 18.25], [0.0, 12.02, 18.45], [4.17, 16.87, 7.41], [4.17, 14.46, 8.16], [2.07, 15.66, 8.97], [0.0, 14.46, 10.65], [2.09, 15.66, 11.53], [0.0, 16.86, 12.33], [2.09, 15.66, 14.03], [0.0, 16.88, 14.85], [4.17, 14.45, 15.84], [0.0, 16.85, 17.44], [-0.0, 14.42, 18.35], [2.09, 15.59, 17.92], [2.08, 20.48, 7.41], [2.08, 18.07, 8.16], [4.16, 19.28, 8.97], [2.09, 18.07, 10.65], [0.0, 19.27, 11.53], [2.09, 20.48, 12.33], [0.0, 19.27, 14.03], [2.09, 20.45, 14.9], [2.09, 18.03, 15.73], [2.09, 20.42, 17.46], [2.09, 18.04, 18.24], [0.0, 18.94, 19.34], [2.09, 16.45, 30.63], [0.01, 18.62, 30.92], [0.01, 18.61, 27.71], [2.1, 16.45, 27.62], [2.1, 16.47, 24.56], [0.01, 18.61, 24.59], [0.01, 18.61, 21.58], [2.1, 16.37, 21.23], [2.09, 12.11, 30.63], [0.01, 14.28, 30.92], [0.01, 14.28, 27.71], [2.1, 12.11, 27.62], [2.1, 12.1, 24.59], [0.01, 14.28, 24.75], [0.01, 14.28, 21.93], [2.1, 12.19, 21.36], [2.09, 7.78, 30.63], [0.01, 9.94, 30.92], [0.01, 9.94, 27.71], [2.1, 7.77, 27.62], [2.1, 7.76, 24.55], [0.01, 9.93, 24.6], [0.01, 9.98, 21.65], [2.09, 7.8, 21.04], [2.09, 3.44, 30.63], [0.01, 5.61, 30.92], [0.01, 5.6, 27.71], [2.1, 3.44, 27.62], [2.1, 3.45, 24.63], [0.01, 5.63, 24.61], [0.01, 5.53, 21.61], [2.09, 3.4, 21.59], [2.09, 20.78, 30.63], [0.01, 1.27, 30.92], [0.01, 1.27, 27.71], [2.1, 20.78, 27.62], [2.1, 20.76, 24.55], [0.01, 1.25, 24.7], [0.01, 1.3, 21.81], [2.09, 20.81, 21.22]], "largest_force_eV_per_A": 0.064}, "notes_on_the_results": {"warnings": ["ErSb has few states at its Fermi level, which its faces, strain or doping can therefore move, and it's calculated without spin–orbit coupling.", "The joined cell has rearranged, moving an atom of H in AcH₂ by 1.9 Å, and another search could end elsewhere."]}, "run_times": ["structure search with the learned potential PET-MAD and D3 (112 atoms): 131 s on 16 vCPUs (Intel Xeon).", "r²SCAN+rVV10 relaxation of a slab in our DFT code, 2 runs (72 to 112 atoms): 367 to 3,661 s each on 16 vCPUs (Intel Xeon).", "r²SCAN+rVV10 single point of a slab in our DFT code (112 atoms): 824 s on 60 vCPUs (AMD EPYC).", "r²SCAN+rVV10 single point of a slab in our DFT code (72 atoms): 843 s on 16 vCPUs (Intel Xeon).", "r²SCAN+rVV10 relaxation of a slab in our DFT code (40 atoms): 78 s on 16 vCPUs (Intel Xeon).", "r²SCAN+rVV10 single point of a slab in our DFT code (40 atoms): 153 s on 16 vCPUs (Intel Xeon)."]}